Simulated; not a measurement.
{"material": "amorphous SiO₂/largely crystalline HfO₂ with an oxide layer of 50% Ra and 50% Zr, at 10.9×10¹⁴ cations/cm²", "family": "thinner and thicker dipole layers between amorphous silica and largely crystalline hafnia", "design": {"dopant": "Ra", "codopant": "Zr", "share": 50, "cations": 12}, "added_cations_1e14_per_cm2": {"Ra": 5.44, "Zr": 5.44}, "method": "Learned potentials made this structure. NEP89 quenched the two films, and PET-MAD relaxed them, and then, with every mass set to 25 u, melted the middle of the stack at 5000 K, held it at 3200 K for 4.5 ps, cooled it to 1400 K in 9 ps and then to 100 K, and relaxed it. r²SCAN at 500 eV (PAW, Γ point, dipole correction) then relaxed it for up to 12 steps, towards 0.12 eV/Å. Atoms tagged 0 stayed where the potentials put them, and those tagged 2 moved as one body. The undoped stacks' and crystalline oxides' values were calculated beforehand in the DFT code, with the same PAW files. A threshold shift is the vacuum step of a blank, which is the same stack with a layer of HfO₂, less this stack's. The blank's layer has as many cations as this one. What HSE06 adds to the blank is taken from a blank with eight. No cell was tested for whether bonds still join the silica to the hafnia.", "check_against_measurements": "At this dose the method failed its check. With La, Al and Y, mean shifts from the blank were 0.37 V off, where predicting no shift gives 0.29, though the three came out in the measured order. From the stack with no layer, which wasn't the check's zero, they were 0.20 V off. The measured values were interpolated or scaled from other doses, and the other elements and quantities are unchecked at this one. No measured shift was compared for Ra. No measured shift was compared for Zr.", "limits": "There is no silicon channel, gate metal or fixed charge, and the layer was put at the interface by hand. The potentials have no explicit long-range electrostatics. PET-MAD's energies favour large dipoles more than r²SCAN's do, so it probably exaggerates differences between layers. The slab's free faces can set its gap. The melt's height is fixed by an assumed volume for each oxide, which the added thickness mostly repeats.", "note": "This is one small glass. Its step scatters from glass to glass by 0.6 to 1.2 V, depending on the layer, so only the mean of many is a prediction. A state's shares are as the DFT code divides it among the atoms, and another division would give other shares.", "zero_of_the_shifts": "The blank only adds HfO₂ to HfO₂, which should shift nothing, yet its vacuum step lies 0.41 ± 0.05 V from that of the stack with no layer, for an unknown cause. So the zero of these shifts is unsure by about that much, and those from the blank were mostly more negative than the measured ones.", "threshold_shift_of_all_cells_V": {"mean": -0.946, "standard_error": 0.072, "cells": 127, "mean_from_the_stack_with_no_layer": -0.534}, "r2SCAN": {"vacuum_step_hafnia_less_silica_eV": -0.383, "slab_gap_eV": 4.139, "highest_filled_state_shares": {"Si": 0.0, "O": 0.93, "Hf": 0.03, "Ra": 0.03, "Zr": 0.01}, "lowest_empty_state_shares": {"Si": 0.12, "O": 0.64, "Hf": 0.04, "Ra": 0.08, "Zr": 0.12}, "threshold_shift_V": -1.046, "largest_force_left_eV_per_angstrom": 0.12, "dopants": {"Ra": {"effective_coordination_number": 6.6, "oxygen_bond_angstrom": 2.828, "share_of_its_oxygens_on_Si": 0.17, "share_of_its_oxygens_on_Hf": 0.57}, "Zr": {"effective_coordination_number": 4.25, "oxygen_bond_angstrom": 2.009, "share_of_its_oxygens_on_Si": 0.3, "share_of_its_oxygens_on_Hf": 0.3}}, "Si_O_Si_bridges": 44, "oxygens_on_one_Si": 8, "O_O_bonds": 0}, "structure_from_the_learned_potentials": {"cell_angstrom": [10.5, 10.5, 31.0], "elements": "Si Si O O O Si O Si Si O O Si O O Si O O O O O O Si O O Si Si Si Si O O O Si O O O O Si O Si O O O O O Si O O O Si O O Si O Si O O Si O O O Si O Si O O O O O Si O Si O O O O Hf O Hf O Hf O O Hf O Hf Hf O O Hf O O O Hf O Hf O Hf O O O Hf O Hf O Hf Hf O Hf O O O O O O O O O O O O Hf O O O O Hf Hf O O Hf O O O Hf Hf Hf O Hf O O Hf O O O O Ra O O Zr Ra Zr O Zr O O O O O Ra Zr O O O O O Zr O O O Ra Zr O Ra Ra", "tags": "011011000100011110110110101111011001110111111100100100111010000011000100212111112222122221121212211111221112212111212121221212121222212221112211111111111111111111111111111111", "positions_angstrom": [[5.265, 9.789, 6.084], [7.562, 5.761, 9.132], [0.389, 6.231, 13.273], [4.364, 3.748, 6.489], [8.612, 5.207, 10.261], [0.826, 6.971, 11.897], [2.082, 4.79, 7.14], [4.171, 7.804, 8.098], [0.012, 1.104, 6.811], [3.747, 9.598, 11.783], [4.382, 6.175, 7.817], [0.307, 8.926, 5.82], [2.952, 1.602, 7.294], [8.702, 10.431, 10.891], [9.0, 8.836, 11.078], [8.288, 2.127, 12.261], [7.1, 5.899, 12.69], [5.263, 8.869, 7.462], [10.348, 3.431, 11.15], [10.374, 8.281, 11.759], [6.665, 4.502, 8.61], [3.776, 8.052, 11.281], [1.798, 2.929, 9.042], [0.81, 10.486, 5.923], [0.58, 0.204, 13.332], [8.231, 9.89, 6.057], [8.786, 9.273, 14.777], [6.611, 7.024, 11.646], [2.406, 7.39, 11.863], [1.341, 0.114, 11.888], [0.596, 0.721, 8.309], [7.716, 1.195, 11.052], [9.612, 3.998, 13.614], [3.448, 6.298, 5.448], [4.139, 8.991, 5.158], [7.681, 8.251, 11.815], [2.829, 0.345, 11.315], [7.599, 2.137, 9.728], [2.056, 1.378, 8.627], [7.249, 9.753, 14.539], [9.208, 8.209, 9.627], [4.235, 0.006, 15.319], [6.58, 6.675, 10.053], [6.181, 0.856, 11.563], [10.153, 4.734, 10.182], [3.597, 1.688, 11.801], [1.498, 8.148, 5.029], [10.365, 4.466, 8.616], [9.715, 2.828, 12.511], [6.758, 9.815, 5.398], [2.825, 8.132, 7.239], [6.322, 3.125, 9.402], [8.307, 6.558, 7.909], [2.994, 7.885, 5.632], [3.922, 7.992, 9.682], [2.776, 0.439, 9.708], [5.15, 2.15, 11.881], [8.932, 0.849, 6.448], [8.755, 7.655, 14.764], [9.318, 9.075, 5.13], [3.603, 5.219, 6.709], [0.397, 2.699, 6.701], [4.455, 2.186, 7.096], [5.073, 0.924, 6.259], [5.564, 3.334, 10.852], [0.631, 5.919, 10.676], [5.297, 2.321, 8.495], [10.45, 8.149, 7.238], [1.056, 3.74, 7.809], [5.078, 7.433, 12.027], [9.045, 8.014, 8.068], [8.076, 9.159, 7.49], [2.13, 5.768, 25.912], [9.376, 4.027, 18.216], [9.125, 5.768, 25.908], [0.124, 9.509, 17.805], [7.479, 2.31, 20.338], [3.92, 5.849, 21.899], [0.521, 10.188, 20.078], [7.206, 0.833, 21.824], [9.119, 2.959, 25.968], [2.124, 0.518, 25.918], [0.376, 1.81, 25.546], [0.38, 0.556, 23.962], [9.031, 3.706, 20.199], [9.132, 9.647, 24.448], [9.13, 0.519, 25.919], [0.376, 3.282, 24.159], [3.878, 7.058, 25.544], [10.464, 7.41, 17.437], [5.592, 7.154, 22.068], [5.627, 8.208, 25.971], [7.405, 6.121, 21.89], [5.623, 0.517, 25.904], [2.209, 8.865, 20.239], [7.385, 0.551, 23.962], [2.128, 4.395, 24.44], [9.131, 4.644, 22.203], [2.061, 5.095, 22.299], [2.139, 9.795, 22.216], [5.692, 3.527, 20.44], [0.554, 7.684, 20.715], [9.123, 4.393, 24.442], [7.363, 5.804, 23.962], [0.257, 5.989, 21.854], [3.996, 0.863, 21.786], [2.123, 2.798, 14.883], [5.62, 4.398, 24.444], [2.13, 2.96, 25.968], [7.035, 10.076, 20.318], [2.128, 8.21, 25.97], [0.887, 0.88, 17.186], [9.125, 7.232, 22.242], [5.621, 9.953, 22.36], [7.382, 8.528, 24.159], [2.272, 1.872, 21.746], [5.623, 5.766, 25.922], [9.128, 10.213, 22.176], [3.865, 0.549, 23.956], [9.374, 9.823, 16.169], [5.628, 9.639, 24.441], [5.62, 2.958, 25.968], [2.353, 5.441, 18.058], [3.878, 8.524, 24.151], [3.401, 7.227, 20.508], [3.872, 1.808, 25.538], [0.594, 0.788, 21.836], [3.874, 3.272, 24.143], [5.664, 4.652, 22.261], [7.377, 7.057, 25.546], [0.38, 8.528, 24.149], [0.382, 5.805, 23.957], [7.37, 3.278, 24.149], [9.203, 8.734, 20.738], [0.38, 7.062, 25.54], [2.129, 9.646, 24.442], [3.882, 5.801, 23.96], [5.656, 8.579, 20.672], [4.008, 9.896, 20.303], [10.186, 2.254, 20.889], [7.373, 1.812, 25.54], [9.132, 8.208, 25.971], [3.938, 4.653, 20.338], [8.984, 9.108, 18.802], [7.362, 4.93, 20.261], [3.037, 7.917, 15.374], [5.632, 2.037, 22.152], [0.151, 1.786, 13.307], [1.344, 4.578, 14.383], [2.156, 2.849, 19.223], [5.882, 0.681, 14.484], [4.699, 6.472, 16.677], [4.257, 6.052, 18.566], [0.152, 5.107, 20.04], [5.432, 2.419, 13.436], [2.965, 5.51, 14.398], [4.491, 1.943, 19.965], [3.66, 1.999, 17.178], [9.13, 2.497, 16.164], [2.446, 1.166, 15.919], [5.36, 7.819, 18.841], [9.656, 9.94, 13.546], [7.515, 7.584, 20.426], [7.702, 5.004, 15.497], [1.583, 10.295, 14.498], [0.405, 5.603, 17.952], [5.496, 4.453, 18.442], [2.068, 8.937, 18.24], [0.331, 4.901, 16.018], [5.525, 0.38, 18.054], [8.582, 5.809, 14.034], [6.59, 1.672, 15.935], [4.989, 4.091, 15.621], [7.554, 6.851, 17.622]]}, "structure_after_r2SCAN": {"cell_angstrom": [10.5, 10.5, 31.0], "elements": "Si Si O O O Si O Si Si O O Si O O Si O O O O O O Si O O Si Si Si Si O O O Si O O O O Si O Si O O O O O Si O O O Si O O Si O Si O O Si O O O Si O Si O O O O O Si O Si O O O O Hf O Hf O Hf O O Hf O Hf Hf O O Hf O O O Hf O Hf O Hf O O O Hf O Hf O Hf Hf O Hf O O O O O O O O O O O O Hf O O O O Hf Hf O O Hf O O O Hf Hf Hf O Hf O O Hf O O O O Ra O O Zr Ra Zr O Zr O O O O O Ra Zr O O O O O Zr O O O Ra Zr O Ra Ra", "tags": "011011000100011110110110101111011001110111111100100100111010000011000100212111112222122221121212211111221112212111212121221212121222212221112211111111111111111111111111111111", "positions_angstrom": [[5.265, 9.789, 6.084], [7.561, 5.761, 9.151], [0.53, 6.505, 13.206], [4.364, 3.748, 6.489], [8.634, 5.224, 10.251], [0.844, 7.228, 11.792], [2.082, 4.79, 7.14], [4.171, 7.804, 8.098], [0.012, 1.104, 6.811], [3.94, 9.731, 11.7], [4.382, 6.175, 7.817], [0.307, 8.926, 5.82], [2.952, 1.602, 7.294], [8.786, 10.647, 10.952], [8.99, 9.041, 11.033], [8.557, 2.41, 12.314], [7.299, 6.222, 12.797], [5.263, 8.869, 7.462], [10.55, 3.76, 11.279], [10.337, 8.495, 11.753], [6.665, 4.502, 8.61], [3.859, 8.178, 11.26], [1.801, 2.931, 9.027], [0.81, 10.486, 5.923], [0.931, 0.656, 13.504], [8.231, 9.89, 6.057], [9.075, 9.82, 14.832], [6.675, 7.176, 11.66], [2.416, 7.623, 11.736], [1.576, 0.358, 12.035], [0.596, 0.721, 8.309], [7.865, 1.443, 11.216], [9.684, 4.365, 13.767], [3.448, 6.298, 5.448], [4.139, 8.991, 5.158], [7.611, 8.513, 11.691], [3.013, 0.506, 11.349], [7.602, 2.228, 9.806], [2.056, 1.378, 8.627], [7.605, 10.412, 14.488], [9.208, 8.353, 9.602], [4.678, 0.783, 15.564], [6.629, 6.7, 10.089], [6.371, 1.191, 11.876], [10.208, 4.895, 10.176], [3.778, 1.836, 11.832], [1.498, 8.148, 5.029], [10.365, 4.466, 8.616], [9.925, 3.209, 12.682], [6.758, 9.815, 5.398], [2.825, 8.132, 7.239], [6.31, 3.152, 9.417], [8.307, 6.558, 7.909], [2.994, 7.885, 5.632], [3.986, 8.045, 9.659], [2.82, 0.533, 9.742], [5.259, 2.444, 12.014], [8.932, 0.849, 6.448], [8.972, 8.198, 14.839], [9.318, 9.075, 5.13], [3.603, 5.219, 6.709], [0.397, 2.699, 6.701], [4.455, 2.186, 7.096], [5.073, 0.924, 6.259], [5.569, 3.504, 10.825], [0.584, 6.208, 10.541], [5.297, 2.321, 8.495], [10.45, 8.149, 7.238], [1.056, 3.74, 7.809], [5.109, 7.474, 12.003], [9.045, 8.014, 8.068], [8.076, 9.159, 7.49], [2.76, 7.111, 26.161], [9.984, 5.064, 18.472], [9.756, 7.111, 26.157], [0.627, 10.306, 17.654], [8.127, 3.555, 20.647], [4.521, 7.101, 22.115], [1.147, 11.449, 20.472], [7.834, 2.06, 22.047], [9.749, 4.302, 26.217], [2.754, 1.86, 26.167], [1.007, 3.152, 25.795], [1.011, 1.899, 24.211], [9.66, 4.945, 20.456], [9.762, 10.99, 24.697], [9.76, 1.862, 26.168], [1.006, 4.625, 24.408], [4.508, 8.401, 25.793], [11.132, 8.275, 17.279], [6.195, 8.41, 22.256], [6.257, 9.551, 26.22], [8.019, 7.378, 22.106], [6.253, 1.86, 26.153], [2.77, 10.106, 20.426], [8.015, 1.894, 24.211], [2.758, 5.738, 24.69], [9.751, 5.929, 22.452], [2.673, 6.363, 22.572], [2.824, 11.101, 22.507], [6.31, 4.723, 20.706], [1.191, 8.952, 21.048], [9.753, 5.736, 24.691], [7.994, 7.147, 24.211], [0.88, 7.238, 22.068], [4.611, 2.076, 21.997], [2.547, 3.495, 14.743], [6.251, 5.74, 24.694], [2.76, 4.303, 26.218], [7.717, 11.31, 20.504], [2.758, 9.553, 26.219], [1.268, 1.713, 17.114], [9.746, 8.501, 22.471], [6.268, 11.194, 22.571], [8.012, 9.871, 24.408], [2.933, 3.142, 21.959], [6.253, 7.109, 26.172], [9.733, 11.484, 22.453], [4.496, 1.892, 24.206], [9.625, 10.432, 16.218], [6.258, 10.982, 24.69], [6.25, 4.301, 26.218], [2.949, 6.469, 18.177], [4.509, 9.867, 24.4], [3.908, 8.428, 20.755], [4.503, 3.151, 25.787], [1.251, 2.077, 22.117], [4.505, 4.615, 24.392], [6.298, 5.921, 22.515], [8.007, 8.4, 25.795], [1.011, 9.871, 24.398], [1.012, 7.148, 24.206], [8.0, 4.621, 24.398], [9.854, 9.996, 20.988], [1.01, 8.404, 25.789], [2.759, 10.989, 24.692], [4.512, 7.144, 24.209], [6.313, 9.799, 20.845], [4.603, 11.082, 20.5], [10.854, 3.554, 21.167], [8.003, 3.154, 25.789], [9.763, 9.551, 26.22], [4.561, 5.854, 20.586], [9.797, 10.106, 18.992], [7.973, 6.165, 20.486], [3.447, 8.702, 15.672], [6.244, 3.273, 22.388], [0.437, 2.208, 13.429], [1.777, 5.299, 14.492], [2.752, 3.944, 19.429], [6.295, 1.404, 14.622], [5.325, 7.447, 16.892], [4.84, 7.13, 18.771], [0.716, 6.413, 20.202], [5.482, 2.971, 13.501], [3.316, 6.334, 14.591], [5.122, 3.131, 20.189], [3.981, 2.976, 17.232], [9.566, 3.319, 16.468], [2.898, 1.988, 15.952], [5.948, 8.899, 19.088], [10.098, 10.268, 13.643], [8.157, 8.832, 20.659], [8.114, 5.663, 15.705], [1.99, 10.912, 14.673], [0.993, 6.525, 18.035], [6.118, 5.546, 18.685], [2.534, 9.995, 18.438], [0.848, 5.575, 16.184], [5.92, 1.509, 18.251], [8.843, 6.314, 14.118], [7.038, 2.487, 15.97], [5.421, 4.97, 15.79], [8.065, 7.692, 17.799]]}, "run_times": ["melt and quench of 2 cells with the learned potential PET-MAD, 64 runs (174 atoms): 2,303 to 6,166 s each on 4 vCPUs (AMD EPYC, Intel Xeon).", "r²SCAN relaxation, 127 runs (174 atoms): 258 to 2,136 s each on 16 vCPUs (AMD EPYC, Intel Xeon).", "HSE06 single point, 4 runs (174 atoms): 678 to 1,135 s each on 16 vCPUs (AMD EPYC)."]}